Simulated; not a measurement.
{"formula": "Cu5Au", "space_group": "Cm", "property": "electric field gradients and quadrupole couplings", "method": {"name": "r²SCAN", "program": "dft", "known_error": "These runs use's own PAW data, which differ from the ground state's."}, "notes": ["The gradients are for atoms at rest. Vzz is the tensor's principal value of largest size. A coupling is the size of eQVzz/h, for the isotope's tabulated quadrupole moment Q (Stone, IAEA, INDC(NDS)-0833, 2021). A site's number counts its element's sites in the structure's order.", "Spin–orbit coupling is left out, which can move the gradients at and beside Au. In our tests it moved some heavy elements' by next to nothing, and Bi's in Bi₂Se₃ by over half."], "caution": "Some of these results are doubtful; see the notes after them.", "values": {"sites": {"Cu1": {"Vzz_1e21_V_per_m2": -1.38, "asymmetry": 0.65, "isotope": "63Cu", "quadrupole_coupling_size_MHz": 7.32, "highest_NQR_line_MHz": 3.91}, "Cu2": {"Vzz_1e21_V_per_m2": -0.97, "asymmetry": 0.33, "isotope": "63Cu", "quadrupole_coupling_size_MHz": 5.14, "highest_NQR_line_MHz": 2.61}, "Cu3": {"Vzz_1e21_V_per_m2": -0.5, "asymmetry": 0.87, "isotope": "63Cu", "quadrupole_coupling_size_MHz": 2.65, "highest_NQR_line_MHz": 1.48}, "Cu4": {"Vzz_1e21_V_per_m2": -1.63, "asymmetry": 0.35, "isotope": "63Cu", "quadrupole_coupling_size_MHz": 8.67, "highest_NQR_line_MHz": 4.42}, "Cu5": {"Vzz_1e21_V_per_m2": 0.84, "asymmetry": 0.96, "isotope": "63Cu", "quadrupole_coupling_size_MHz": 4.45, "highest_NQR_line_MHz": 2.54}, "Au": {"Vzz_1e21_V_per_m2": -9.22, "asymmetry": 0.44, "Vzz_axis": "along b (towards a neighbouring Au)", "isotope": "197Au", "quadrupole_coupling_size_MHz": 122, "highest_NQR_line_MHz": 62.9}}}, "structure": {"cell": {"a": 9.605, "b": 2.678, "c": 6.131, "beta": 106.53}, "sites": [["Cu", "2a", 0, 0, 0], ["Cu", "2a", 0.0448, 0, 0.6166], ["Cu", "2a", 0.3268, 0, 0.6824], ["Cu", "2a", 0.6554, 0, 0.3527], ["Cu", "2a", 0.7035, 0, 0.9233], ["Au", "2a", 0.3718, 0, 0.2684]], "relaxed_in": "r²SCAN", "starting_structure": "a calculated one from the Alexandria database"}, "ground_state": {"method": "r²SCAN", "program": "dft", "energy_above_hull_meV_per_atom": 47, "magnetic_order": "none"}, "notes_on_the_results": {"notes": ["By Löwdin's projections in the DFT code, Au's d orbitals hold 9.73 electrons, and dxy + dx²−y² − (dxz + dyz)/2 − dz² is +0.03, with z along the axis of Vzz. These counts move charge from anions to cations, so they compare only between sites with like neighbours, and to about 0.03 electron. A positive imbalance makes Vzz more positive, but uneven p orbitals, which aren't counted, often outweigh it.", "The gradient at Au is less sure than the known error says. Those of linear gold(I) were 11 to 38% too small, and those of square-planar gold(III) up to 1.9 mm/s off, most of all where the measured one is near zero.", "At Cu1, Cu2, Cu3, Cu4 and Cu5, a coarser mesh of k-points may change the gradient by up to a quarter, or by 0.04 × 10²¹ V/m² where it is small.", "Where the asymmetry is near 1, Vzz's sign and axis say little.", "The remaining notes are on the crystal's structure and ground state.", "Another structure of this formula, one from Alexandria in space group Cmmm, lies 37 meV per atom below the crystal."]}, "run_times": {"this_property": ["r²SCAN single point with electric field gradients (6 atoms, 6,075 k-points): 2.0 min on 16 vCPUs (Intel Xeon).", "r²SCAN single point with electric field gradients on a coarser k-mesh as a check (6 atoms, 2,880 k-points): 2.8 min on 4 vCPUs (Intel Xeon).", "r²SCAN single point (6 atoms, 1,152 k-points): 1.8 min on 4 vCPUs (Intel Xeon).", "Together these used 50 vCPU-minutes."]}}